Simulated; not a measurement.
{"formula": "RuIrP", "space_group": "F-43m", "property": "band gap", "method": {"name": "HSE06, without phonons or spin–orbit coupling", "program": "dft", "known_error": "In our tests HSE06 closed several narrow gaps, of up to 0.3 eV, and an optical one of 0.75 eV. A zero can also be false where the real crystal has a lower symmetry."}, "values": {"band_gap_eV": 0.0, "band_gap_with_spin_orbit_eV": null}, "structure": {"cell": {"a": 5.528}, "sites": [["Ru", "4a", 0, 0, 0], ["Ir", "4b", 0.5, 0.5, 0.5], ["P", "4c", 0.25, 0.25, 0.25]], "relaxed_in": "r²SCAN", "starting_structure": "a calculated one from the Alexandria database"}, "ground_state": {"method": "r²SCAN", "program": "dft", "energy_above_hull_meV_per_atom": 50, "band_gap_eV": 0.0, "band_gap_with_spin_orbit_eV": 0.0, "magnetic_order": "none"}, "notes_on_the_results": {"notes": ["HSE06 with spin–orbit coupling wasn't run, since so plain a metal would have no gap with it either."]}, "run_times": {"this_property": ["HSE06 single point with band energies (3 atoms, 7×7×7 k-mesh, bands at 5 k-points): 9 s on 16 vCPUs (AMD EPYC)."]}}